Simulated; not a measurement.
{"formula": "Mg3ZrRh3", "space_group": "Cmmm", "property": "plasma frequency and Fermi velocity", "method": {"name": "r²SCAN", "program": "The DFT code and BoltzTraP2 26.3.1", "known_error": "In our tests on 28 metals, its plasma frequencies missed the measured ones by 13% in the median and were mostly too high, most of all in the magnets Fe and FeSn, at 1.7 and 2.6 times the measured."}, "notes": ["BoltzTraP2 interpolated the bands from 960 irreducible k-points. The sums over the Fermi surface are at 300 K, without spin–orbit coupling. The plasma frequency is Drude's, unscreened. All electrons are taken to have one mean free path λ, which isn't calculated. Correlations that make electrons heavier are left out."], "structure": {"cell": {"a": 8.809, "b": 8.988, "c": 6.219}, "sites": [["Mg", "4g", 0.2534, 0, 0], ["Mg", "4h", 0.2555, 0, 0.5], ["Mg", "4i", 0, 0.2505, 0], ["Zr", "4j", 0, 0.2358, 0.5], ["Rh", "4k", 0, 0, 0.246], ["Rh", "8m", 0.25, 0.25, 0.2483]], "relaxed_in": "r²SCAN", "starting_structure": "a calculated one from the Alexandria database"}, "values": {"plasma_frequency_eV": 3.62, "rms_fermi_velocity_1e5_m_per_s": 5.23, "resistivity_times_mean_free_path_1e-16_ohm_m2": 20.6, "lowest_plasma_frequency_eV": 3.4, "highest_plasma_frequency_eV": 3.8, "resistivity_times_mean_free_path_along_best_axis_1e-16_ohm_m2": 18.0, "resistivity_times_mean_free_path_along_worst_axis_1e-16_ohm_m2": 24.5}, "ground_state": {"method": "r²SCAN", "program": "dft", "energy_above_hull_meV_per_atom": 100, "magnetic_order": "none"}, "notes_on_the_results": {"notes": ["The plasma frequency is 3.80 eV along b, 3.66 along a and 3.40 along c, with a root mean square of 3.62. On their own k-mesh, these sums have 0.32 states per eV and atom at the Fermi level.", "The resistivity times λ is 18.0 × 10⁻¹⁶ Ω m² along b, 20.4 along a and 24.5 along c, with a harmonic mean of 20.6."]}, "run_times": {"this_property": ["r²SCAN single point with band energies, 7 runs (14 atoms, 200 k-points): from 14 s (bands at 154 k-points) to 27 s (bands at 383 k-points) on 16 vCPUs, summing to 2.4 min.", "BoltzTraP2, band interpolation and Boltzmann transport, 4 runs (14 atoms, 7 bands): from 3 s (63 irreducible k-points) to 6 s (960 irreducible k-points) on 4 vCPUs (AMD EPYC), summing to 18 s.", "Together these used 39 vCPU-minutes."]}}